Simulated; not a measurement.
{"formula": "MoRh3", "space_group": "P6_3/mmc", "property": "Bader charges", "method": {"name": "r²SCAN, with Bader's analysis of the density", "program": "our DFT code", "known_error": "In our tests on over 100 crystals, our DFT code's and VASP's mean charges of an element differed by 0.01 e in the median, and by about 0.3 e at most, in perchlorates, where our DFT code's match a calculation with all the electrons."}, "notes": ["A Bader charge is not an oxidation state: in a salt it's usually smaller, and in an alloy it also counts how the atoms share the space.", "Our own script averages the atoms' charges, and gives any maximum of the density on a bond between two like atoms of a non-metal or metalloid to those atoms.", "Electrons between the atoms, as in an electride, count as an atom's unless the density has a maximum there."], "structure": {"cell": {"a": 5.459, "c": 4.339}, "sites": [["Mo", "2c", "1/3", "2/3", 0.25], ["Rh", "6h", 0.8333, 0.6666, 0.25]], "relaxed_in": "r²SCAN", "starting_structure": "a measured one from the Crystallography Open Database"}, "values": {"mean_charges_e": {"Mo": 1.03, "Rh": -0.34}, "mean_basin_volumes_Å3": {"Mo": 12.5, "Rh": 14.5}}, "ground_state": {"method": "r²SCAN", "program": "our DFT code", "energy_above_hull_meV_per_atom": 0, "magnetic_order": "none"}, "run_times": {"this_property": ["Our DFT code, r²SCAN single point with Bader charges (8 atoms, 972 k-points): 12 s on 4 vCPUs (AMD EPYC)."]}}